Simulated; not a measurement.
{"formula": "FeRhSe4", "space_group": "P2_1/c", "property": "plasma frequency and Fermi velocity", "method": {"name": "r²SCAN", "program": "The DFT code and BoltzTraP2 26.3.1", "known_error": "In our tests on 28 metals, its plasma frequencies missed the measured ones by 13% in the median and were mostly too high, most of all in the magnets Fe and FeSn, at 1.7 and 2.6 times the measured."}, "notes": ["BoltzTraP2 interpolated the bands from 1298 irreducible k-points. The sums over the Fermi surface are at 300 K, without spin–orbit coupling. The plasma frequency is Drude's, unscreened. All electrons are taken to have one mean free path λ, which isn't calculated. Correlations that make electrons heavier are left out.", "These are the figures of the magnetic order that is given, and can change much with that order.", "The remaining notes are on the crystal's structure and ground state.", "Without a U, r²SCAN can turn an insulating sulfide or selenide with moments into a metal, as r²SCAN did GaV₄S₈ in our tests, though most such metals had no gap in HSE06 either.", "r²SCAN can give a metal moments that are too large, or that the real one lacks, and can choose the wrong order."], "caution": "Some of these results are doubtful; see the notes after them.", "structure": {"cell": {"a": 6.081, "b": 6.011, "c": 6.043, "beta": 89.41}, "sites": [["Fe", "2a", 0, 0, 0], ["Rh", "2d", 0.5, 0, 0.5], ["Se", "4e", 0.1196, 0.1191, 0.6186], ["Se", "4e", 0.3783, 0.6197, 0.6218]], "relaxed_in": "r²SCAN", "starting_structure": "a calculated one, made by putting other elements into a structure from the Materials Project or the Crystallography Open Database and relaxing it with the learned potential PET-OMat"}, "values": {"plasma_frequency_eV": 1.3, "rms_fermi_velocity_1e5_m_per_s": 2.15, "resistivity_times_mean_free_path_1e-16_ohm_m2": 67.8, "lowest_plasma_frequency_eV": 1.13, "highest_plasma_frequency_eV": 1.39, "resistivity_times_mean_free_path_along_best_axis_1e-16_ohm_m2": 58.9, "resistivity_times_mean_free_path_along_worst_axis_1e-16_ohm_m2": 85.4}, "ground_state": {"method": "r²SCAN", "program": "dft", "energy_above_hull_meV_per_atom": 66, "magnetic_order": "antiferromagnetic"}, "notes_on_the_results": {"notes": ["The plasma frequency is 1.39 eV along a, 1.36 along b and 1.13 normal to the ab plane, with a root mean square of 1.30. On their own k-mesh, these sums have 0.26 states per eV and atom at the Fermi level.", "The resistivity times λ is 58.9 × 10⁻¹⁶ Ω m² at 5° from a, 64.2 along b and 85.4 at 5° from the normal to the ab plane, with a harmonic mean of 67.8.", "In this method it has few carriers, whose number rests on a slight overlap of the bands, so these figures are only rough."]}, "run_times": {"this_property": ["r²SCAN single point with band energies, 6 runs (12 atoms, 392 k-points, spin-polarised): from 86 s (bands at 162 k-points) to 2.5 min (bands at 649 k-points) on 16 vCPUs (Intel Xeon), summing to 12 min.", "BoltzTraP2, band interpolation and Boltzmann transport, 3 runs (12 atoms, 10 bands): from 3 s (162 irreducible k-points) to 8 s (1,298 irreducible k-points) on 4 vCPUs (AMD EPYC), summing to 15 s.", "Together these used 3.1 vCPU-hours."]}}